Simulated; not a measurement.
{"formula": "PdPt2Au9", "space_group": "P4/mmm", "property": "orbital make-up of the electronic states", "method": {"name": "r²SCAN, with Löwdin's projections of the states", "program": "our DFT code", "known_error": "In our tests on 61 crystals, our DFT code and VASP agreed within 0.05 eV on a centre and 1 point on a share nine times in ten, but another choice of orbitals often changes a share by 10 to 60% of itself, and typically moves a centre by 0.1 eV, or by 0.3 for an early metal's d and 0.7 for a metal's p."}, "notes": ["Our DFT code projects the states on free atoms' orbitals, made orthogonal by Löwdin's method, and our own script averages over energy, so counts and shares are approximate.", "A shell's centre is the mean energy of the middle 80% of its filled states, over all its element's atoms, and its marks are the means around their 10% and 90% points. Its count includes its share of the bonds, so a formally empty shell has one too.", "Energies are from the Fermi level, and states are counted down to −12 eV. A shell may have gaps between its marks, so its centre is a mean and needn't be a level. Weight in a distant band can pull a mark far out, and the centre too.", "Densities of states are of both spins, and are converged to about 5%, except beside narrow peaks and in dips. Those at the Fermi level are averaged over about 0.1 eV, so beside a steep edge they take in its tail.", "These states are calculated without spin–orbit coupling, which would split Au 5d and Pt 5d."], "caution": "Some of these results are doubtful; see the notes after them.", "values": {"filled_shells": {"Pd 4d": {"electrons_per_atom": 9.5, "centre_eV": -2.0, "lower_mark_eV": -4.8, "upper_mark_eV": -0.8}, "Pt 5d": {"electrons_per_atom": 9.3, "centre_eV": -2.21, "lower_mark_eV": -5.3, "upper_mark_eV": -0.7}, "Au 5d": {"electrons_per_atom": 9.7, "centre_eV": -4.08, "lower_mark_eV": -6.1, "upper_mark_eV": -1.6}}, "states_at_the_fermi_level_per_eV_per_atom": 0.35, "mean_states_per_eV_per_atom_in_ranges_from_the_fermi_level": {"−1.5 to 0 eV": 1.18, "−0.3 to 0 eV": 0.45, "0 to 0.3 eV": 0.35, "0 to 1.5 eV": 0.25}, "shares_at_the_fermi_level_percent": {"Au 5d": 32, "Pt 5d": 15, "Pd 4d": 5, "the rest": 48}, "states_at_the_fermi_level_per_eV_per_atom_of_its_element": {"Pd 4d": 0.23, "Pt 5d": 0.31, "Au 5d": 0.15}}, "structure": {"cell": {"a": 4.072, "c": 12.227}, "sites": [["Pd", "1a", 0, 0, 0], ["Pt", "2g", 0, 0, 0.3336], ["Au", "1c", 0.5, 0.5, 0], ["Au", "2e", 0, 0.5, 0.5], ["Au", "2h", 0.5, 0.5, 0.3326], ["Au", "4i", 0, 0.5, 0.166]], "relaxed_in": "r²SCAN", "starting_structure": "a calculated one from the Alexandria database"}, "ground_state": {"method": "r²SCAN", "program": "our DFT code", "energy_above_hull_meV_per_atom": 24, "magnetic_order": "none"}, "notes_on_the_results": {"notes": ["Within 1.5 eV of the Fermi level the density of states, per eV and atom and averaged over about 0.1 eV, is highest (2.38) at the lower end of that range. Within 1.5 eV of the Fermi level it is lowest (0.16) at +0.85 eV.", "The rest of the states lies in shells that aren't named, such as most elements' outer s, or in no orbital, as between the atoms. At the Fermi level it is so large that the named shells are a poor description. Most metals' empty p shells aren't projected on, so their neighbours' counts and shares take in part of that weight."]}, "run_times": {"this_property": ["Our DFT code, r²SCAN single point with density of states (12 atoms, 243 k-points, 1,536-point k-mesh for the density of states): 18 s on 16 vCPUs (AMD EPYC)."]}}